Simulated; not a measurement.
{"formula": "C16H11BrCl2O2", "space_group": "P-1", "property": "band gap", "method": {"name": "HSE06, without phonons or spin–orbit coupling, but for the values that name the coupling", "program": "dft", "known_error": ""}, "notes": ["Coordinates of k are in the reciprocal axes of the conventional cell."], "values": {"band_gap_eV": 2.96, "gap_type": "indirect", "valence_top_at": "zone-boundary point k = (0, 0.5, 0.5)", "conduction_bottom_at": "zone-boundary point k = (0.5, 0, 0)", "least_direct_gap_eV": 3.0, "least_direct_gap_at": "zone-boundary point k = (0.5, 0, 0)", "band_gap_with_spin_orbit_eV": 2.96}, "structure": {"cell": {"a": 7.382, "b": 7.815, "c": 12.91, "alpha": 83.46, "beta": 88.15, "gamma": 78.24}, "sites": [["C", "2i", 0.0629, 0.0154, 0.2541], ["C", "2i", 0.0731, 0.312, 0.1609], ["C", "2i", 0.097, 0.8863, 0.3379], ["C", "2i", 0.111, 0.1792, 0.2549], ["C", "2i", 0.1337, 0.2573, 0.0586], ["C", "2i", 0.1859, 0.921, 0.4239], ["C", "2i", 0.1906, 0.2113, 0.3456], ["C", "2i", 0.237, 0.0978, 0.0456], ["C", "2i", 0.2321, 0.083, 0.4298], ["C", "2i", 0.2909, 0.0282, 0.9473], ["C", "2i", 0.306, 0.14, 0.8553], ["C", "2i", 0.3292, 0.846, 0.942], ["C", "2i", 0.3593, 0.3516, 0.6704], ["C", "2i", 0.3593, 0.07, 0.7622], ["C", "2i", 0.3788, 0.7763, 0.8485], ["C", "2i", 0.3948, 0.8878, 0.7592], ["H", "2i", -0.0033, 0.9886, 0.1859], ["H", "2i", 0.0579, 0.7606, 0.3356], ["H", "2i", 0.0847, 0.3529, -0.0075], ["H", "2i", 0.2195, 0.4132, 0.6936], ["H", "2i", 0.2753, 0.2806, 0.859], ["H", "2i", 0.2828, 0.0074, 0.1141], ["H", "2i", 0.2987, 0.1087, 0.4983], ["H", "2i", 0.3889, 0.4009, 0.5907], ["H", "2i", 0.4042, 0.6354, 0.8459], ["H", "2i", 0.46, 0.3798, 0.7232], ["H", "2i", 0.4325, 0.8363, 0.6856], ["O", "2i", 0.0116, 0.5376, 0.8303], ["O", "2i", 0.3784, 0.1663, 0.6699], ["Br", "2i", 0.301, 0.6859, 0.0611], ["Cl", "2i", 0.2428, 0.757, 0.5263], ["Cl", "2i", 0.2514, 0.4119, 0.3559]], "relaxed_in": "r²SCAN+rVV10", "starting_structure": "a measured one from the Crystallography Open Database"}, "ground_state": {"method": "r²SCAN+rVV10", "program": "dft", "energy_above_hull_meV_per_atom": 262, "band_gap_eV": 2.17, "magnetic_order": "none"}, "notes_on_the_results": {"notes": ["Spin–orbit coupling doesn't change the gap in r²SCAN on this structure, and so is taken not to change HSE06's.", "The remaining notes are on the crystal's structure and ground state.", "Its volume ends 7% smaller than in the measured structure from which it began. The calculation leaves out thermal and zero-point expansion."]}, "run_times": {"this_property": ["HSE06 single point with band energies (64 atoms, 12 k-points, bands at 6 k-points): 40 s on 32 vCPUs (Intel Xeon).", "r²SCAN single point, 2 runs (64 atoms): 12 s (18 k-points) and 18 s (60 k-points) on 16 vCPUs.", "r²SCAN single point with band energies, 3 runs (64 atoms, 18 k-points): from 10 s (bands at 15 k-points) to 35 s (bands at 96 k-points) on 16 vCPUs, summing to 77 s.", "r²SCAN+SOC single point with band energies (64 atoms, 18 k-points, with a search for the band edges over many further k-points): 76 s on 16 vCPUs (Intel Xeon).", "Together these used 70 vCPU-minutes.", "Of these, the runs added for a study of the band edges with spin–orbit coupling (methods run: r²SCAN, r²SCAN+SOC) used 49 vCPU-minutes.", "A calculation may also rest on runs that weren't added for it."]}}